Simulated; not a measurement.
{"formula": "SrAgZn2Ge", "space_group": "Imm2", "property": "Bader charges", "method": {"name": "r²SCAN, with Bader's analysis of the density", "program": "our DFT code", "known_error": "In our tests on over 100 crystals, our DFT code's and VASP's mean charges of an element differed by 0.01 e in the median, and by about 0.3 e at most, in perchlorates, where our DFT code's match a calculation with all the electrons."}, "notes": ["Sites are numbered by element in the order of the structure's list, and are given only where an element's atoms differ by 0.05 e or more.", "A Bader charge is not an oxidation state: in a salt it's usually smaller, and in an alloy it also counts how the atoms share the space.", "Our own script averages the atoms' charges, and gives any maximum of the density on a bond between two like atoms of a non-metal or metalloid to those atoms.", "Electrons between the atoms, as in an electride, count as an atom's unless the density has a maximum there."], "values": {"mean_charges_e": {"Sr": 1.39, "Ag": -0.44, "Zn": -0.11, "Ge": -0.74}, "charges_of_unlike_sites_e": {"Zn1": -0.19, "Zn2": -0.02}, "mean_basin_volumes_Å3": {"Sr": 19.2, "Ag": 22.5, "Zn": 18.7, "Ge": 24.3}}, "structure": {"cell": {"a": 4.339, "b": 4.464, "c": 10.68}, "sites": [["Sr", "2a", 0, 0, 0], ["Ag", "2b", 0, 0.5, 0.2546], ["Zn", "2a", 0, 0, 0.6185], ["Zn", "2b", 0, 0.5, 0.7524], ["Ge", "2a", 0, 0, 0.3847]], "relaxed_in": "r²SCAN", "starting_structure": "a calculated one from the Alexandria database"}, "ground_state": {"method": "r²SCAN", "program": "our DFT code", "energy_above_hull_meV_per_atom": 67, "magnetic_order": "none"}, "run_times": {"this_property": ["Our DFT code, r²SCAN single point with Bader charges (5 atoms, 864 k-points): 36 s on 4 vCPUs (AMD EPYC)."]}}